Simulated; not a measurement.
{"formula": "La3TaO7", "space_group": "P-1", "property": "vacancy", "of": {"defect": "O vacancy", "site": ["O", "2i", 0.0602, 0.9839, 0.2545], "charge": 0}, "method": {"name": "r²SCAN supercell, relaxed in a fixed cell", "program": "dft", "known_error": "In 25 pure metals the vacancy's energy was 0.3 eV from the measured one on average and up to 1.1 eV off, and O's in twelve oxides 0.8 eV and up to 1.9; no alloy or metallic compound was checked, and of magnetic compounds only two oxides, whose O vacancies were 0.3 and 0.9 eV too high."}, "notes": ["It is in a supercell of 66 atoms that repeats every 10.0 Å.", "In the compound the chemical potential of O is at most its element's, and wherever it is lower, the vacancy costs less by as much.", "Only the neutral defect was calculated, though in a crystal with a gap a charged one may cost less.", "An element's sites are numbered in the order in which the structure lists them.", "The values leave out spin–orbit coupling.", "The remaining notes are on the crystal's structure and ground state.", "In a wide-gap oxide of Ti, V, Nb, Ta, Mo or W, the gap in r²SCAN is typically 0 to 15% below the measured edge of absorption, by our tests."], "values": {"formation_energy_with_its_atom_put_in_its_element_eV": 6.63, "the_same_with_no_atom_moved_eV": 6.75, "element_as": "O₂ molecules", "change_of_net_moment_muB": 0.0}, "structure": {"cell": {"a": 6.676, "b": 6.736, "c": 7.867, "alpha": 73.07, "beta": 89.94, "gamma": 83.23}, "sites": [["La", "2i", 0.2541, 0.4673, 0.3861], ["La", "2i", 0.2564, 0.4738, 0.8802], ["La", "2i", 0.4563, 0.9923, 0.2507], ["Ta", "1a", 0, 0, 0], ["Ta", "1b", 0, 0, 0.5], ["O", "2i", 0.0602, 0.9839, 0.2545], ["O", "2i", 0.0785, 0.6875, 0.0667], ["O", "2i", 0.079, 0.6864, 0.5893], ["O", "2i", 0.2804, 0.0662, 0.9556], ["O", "2i", 0.2797, 0.068, 0.5109], ["O", "2i", 0.4377, 0.3534, 0.1622], ["O", "2i", 0.4496, 0.3666, 0.6586]], "relaxed_in": "r²SCAN", "starting_structure": "a guess, made by putting other elements into another crystal's structure, and relaxing or resizing it with learned potentials"}, "ground_state": {"method": "r²SCAN", "program": "dft", "energy_above_hull_meV_per_atom": 9, "magnetic_order": "none"}, "notes_on_the_results": {"notes": ["Of the sites that DFT relaxed, the cheapest is O1.", "Relaxing moves the nearest atoms: 2 Ta by under 0.01 Å on average.", "The crystal's gap in r²SCAN is 4.11 eV, and the vacancy leaves 2.0 electrons in it, about 2.7 eV above the valence band.", "A learned potential (PET-OMat) gave DFT its first guesses, and found no other low minimum by pushing the atoms around this vacancy. Also relaxed: O2, 0.15 eV higher (its largest move is O's 0.16 Å and its highest filled level lies about 3.4 eV above the valence band); O3, 0.23 eV higher (its largest move is O's 0.16 Å and its highest filled level lies about 3.2 eV above the valence band); O4, 0.23 eV higher (its largest move is O's 0.13 Å and its highest filled level lies about 3.3 eV above the valence band); O5, 0.24 eV higher; O7, 0.41 eV higher; O6, 0.46 eV higher.", "The remaining notes are on the crystal's structure and ground state.", "The crystal lies 9 meV per atom above another structure of this formula, one from the Materials Project in space group Cmcm."]}, "run_times": {"this_property": ["The learned potential PET-OMat, relaxations of a supercell with a vacancy (65 atoms, 7 defect positions): 1.7 min on 16 vCPUs (AMD EPYC).", "r²SCAN relaxation in a fixed cell, 11 runs (8 k-points): from 34 s (66 atoms, 5 steps) to 2.5 min (65 atoms, spin-polarised, 7 steps) on 16 vCPUs (AMD EPYC), summing to 13 min.", "r²SCAN single point, 25 runs: from 12 s (22 atoms, 54 k-points) to 2.6 min (65 atoms, 8 k-points, spin-polarised) on 16 vCPUs (AMD EPYC), summing to 28 min.", "r²SCAN single point (22 atoms, 24 k-points): 19 s on 4 vCPUs (AMD EPYC).", "Together these used 12 vCPU-hours.", "Its runs, timed or not, include those on the perfect crystal, but not any shared ones behind its element's energy."]}}